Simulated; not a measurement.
{"formula": "Zr3Tc2Al", "space_group": "P4/mmm", "property": "Bader charges", "method": {"name": "r²SCAN, with Bader's analysis of the density", "program": "our DFT code", "known_error": "In our tests on over 100 crystals, our DFT code's and VASP's mean charges of an element differed by 0.01 e in the median, and by about 0.3 e at most, in perchlorates, where our DFT code's match a calculation with all the electrons."}, "notes": ["Sites are numbered by element in the order of the structure's list, and are given only where an element's atoms differ by 0.05 e or more.", "A Bader charge is not an oxidation state: in a salt it's usually smaller, and in an alloy it also counts how the atoms share the space.", "Our own script averages the atoms' charges, and gives any maximum of the density on a bond between two like atoms of a non-metal or metalloid to those atoms.", "Electrons between the atoms, as in an electride, count as an atom's unless the density has a maximum there."], "structure": {"cell": {"a": 3.346, "c": 9.765}, "sites": [["Zr", "1a", 0, 0, 0], ["Zr", "2g", 0, 0, 0.3235], ["Tc", "2h", 0.5, 0.5, 0.1706], ["Al", "1d", 0.5, 0.5, 0.5]], "relaxed_in": "r²SCAN", "starting_structure": "a calculated one from the Open Quantum Materials Database"}, "values": {"mean_charges_e": {"Zr": 1.27, "Tc": -1.51, "Al": -0.81}, "charges_of_unlike_sites_e": {"Zr1": 1.39, "Zr2": 1.22}, "mean_basin_volumes_Å3": {"Zr": 14.6, "Tc": 22.6, "Al": 20.4}}, "ground_state": {"method": "r²SCAN", "program": "our DFT code", "energy_above_hull_meV_per_atom": 0, "magnetic_order": "none"}, "run_times": {"this_property": ["Our DFT code, r²SCAN single point with Bader charges (6 atoms, 864 k-points): 28 s on 4 vCPUs (Intel Xeon)."]}}